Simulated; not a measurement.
{"material": "amorphous Mg₀.₅Zr₀.₅O₀.₉₁N₀.₃₉ on GaN", "family": "amorphous insulators on GaN and silicon carbide", "design": {"channel": "GaN", "host": "Zr", "guest": "Mg", "share": 0.5, "nitrogen": 0.3}, "what": "one periodic stack of amorphous Mg₀.₅Zr₀.₅O₀.₉₁N₀.₃₉ and GaN(0001), with two interfaces", "formula": "Ga120Mg26Zr26H18N142O54", "method": "Quenched from the melt with the learned potential PET-MAD, and partly relaxed in r²SCAN with the channel's inner planes held. The barriers use this stack's line-up, HSE06 edges for the channel, and dielectric-dependent PBE0 edges for the vibrating glass. The channel is two mirrored halves, whose backs are capped with hydrogen and face each other across a gap.", "check_against_measurements": {"summary": "Barriers for holes were compared with 18 photoemission values from three groups, mostly of simple oxides on GaN. A change of insulator within one group's values was 0.63 eV off, against 1.03 eV for predicting no change, but among the metal oxides alone it was hardly better than predicting no change. Barriers for electrons failed the same check (1.6 eV off, no better than no change), and oxynitrides, the interface's own dipole and the other properties are unchecked.", "properties": {"barrier for holes": {"bar": "missed, with an error in a change of 0.63 eV, where 0.5 was allowed and predicting no change gives 1.03", "least_change_taken_as_resolved": "0.65 eV"}}, "failed": {"barrier for electrons": "an error in a change of 1.63 eV, against a bar of 0.50 and 1.60 for predicting no change"}}, "known_limit": "Against 12 measured cases on GaN and SiC, ten of this method's conduction edges were within about 0.8 eV, as often high as low. MgO's was about 3 eV too low, and that of an oxide of Al and Ti 1.5 eV too high. So a change in the barrier for electrons between insulators was no better than predicting none.", "caveats": ["By our own rule, a cell is partly crystallised if its cations' strongest Bragg peak is over half a perfect crystal's. Glassy ones have 0.15 to 0.4 of it, and some lie between.", "The hybrid's gaps of these glasses can miss those of real films by about 2 eV either way. Silica's is 9.9 eV against a measured 8.9 (Afanas'ev and Stesmans, 2000), and MgO's barriers on GaN are 2.3 eV for holes and 0.1 for electrons, against a measured 1.2 and 2.8 (Supardan and colleagues, 2019)."], "why_null": "On GaN, this method put the conduction edge about 3 eV too low for MgO, and 1.5 eV too high for an oxide of Al and Ti, so it gives no barrier for electrons for insulators like those.", "against_photoemission": "This very pair wasn't compared. In the check's MgO on GaN, the insulator's conduction edge over the channel's valence edge is 2.91 eV below one group's measured value, and the barrier for holes is 1.12 eV above one group's measured value. In the check's ZrO₂ on GaN, the insulator's conduction edge over the channel's valence edge is 0.32 eV below one group's measured value, and the barrier for holes is 0.75 eV above one group's measured value. Nitrogen moves the valence edge, and this design may miss by another amount.", "quench_ps": 13.8, "partly_crystallised": false, "strongest_bragg_peak_of_the_cations": 0.393, "barriers_ev": {"electrons": null, "holes": 0.036}, "r2scan_gap_at_one_k_point_ev": 1.886, "largest_force_left_ev_angstrom": 0.159, "structure_from_learned_potential": {"lattice_angstrom": [[9.567, 5.524, 0.0], [-9.567, 5.524, 0.0], [0.0, 0.0, 46.824]], "sites_fractional": [["Ga", 0.0063, 0.5006, 0.5993], ["Ga", 0.1725, 0.8342, 0.5988], ["Ga", 0.0043, 0.9991, 0.6006], ["Ga", 0.1727, 0.3317, 0.6003], ["Ga", 0.3374, 0.668, 0.5985], ["Ga", 0.3377, 0.1667, 0.6008], ["Ga", 0.5055, 0.5004, 0.5911], ["Ga", 0.6726, 0.8356, 0.6002], ["Ga", 0.5063, 0.9995, 0.599], ["Ga", 0.6753, 0.3341, 0.5988], ["Ga", 0.8419, 0.6685, 0.5996], ["Ga", 0.8386, 0.1668, 0.5992], ["N", 0.1702, 0.6669, 0.5851], ["N", 0.3387, 0.0015, 0.5855], ["N", 0.1716, 0.1666, 0.586], ["N", 0.337, 0.4994, 0.5855], ["N", 0.5056, 0.8317, 0.5853], ["N", 0.5057, 0.3328, 0.5854], ["N", 0.6736, 0.6683, 0.5859], ["N", 0.8385, 0.0, 0.5856], ["N", 0.6724, 0.1668, 0.5849], ["N", 0.8395, 0.5017, 0.5856], ["N", 0.0056, 0.8347, 0.5854], ["N", 0.0076, 0.3346, 0.586], ["Ga", 0.1665, 0.6669, 0.5436], ["Ga", 0.3339, 0.0, 0.544], ["Ga", 0.167, 0.1663, 0.5443], ["Ga", 0.3314, 0.4996, 0.5429], ["Ga", 0.5011, 0.8335, 0.5438], ["Ga", 0.5003, 0.3306, 0.543], ["Ga", 0.6699, 0.6695, 0.5431], ["Ga", 0.8344, 0.0004, 0.5441], ["Ga", 0.6675, 0.1661, 0.5436], ["Ga", 0.8343, 0.5004, 0.5439], ["Ga", 0.0013, 0.8343, 0.5439], ["Ga", 0.0007, 0.3333, 0.5441], ["N", 0.0, 0.5, 0.5301], ["N", 0.1667, 0.8333, 0.5301], ["N", 0.0, 0.0, 0.5301], ["N", 0.1667, 0.3333, 0.5301], ["N", 0.3333, 0.6667, 0.5301], ["N", 0.3333, 0.1667, 0.5301], ["N", 0.5, 0.5, 0.5301], ["N", 0.6667, 0.8333, 0.5301], ["N", 0.5, 0.0, 0.5301], ["N", 0.6667, 0.3333, 0.5301], ["N", 0.8333, 0.6667, 0.5301], ["N", 0.8333, 0.1667, 0.5301], ["Ga", 0.0, 0.5, 0.4883], ["Ga", 0.1667, 0.8333, 0.4883], ["Ga", 0.0, 0.0, 0.4883], ["Ga", 0.1667, 0.3333, 0.4883], ["Ga", 0.3333, 0.6667, 0.4883], ["Ga", 0.3333, 0.1667, 0.4883], ["Ga", 0.5, 0.5, 0.4883], ["Ga", 0.6667, 0.8333, 0.4883], ["Ga", 0.5, 0.0, 0.4883], ["Ga", 0.6667, 0.3333, 0.4883], ["Ga", 0.8333, 0.6667, 0.4883], ["Ga", 0.8333, 0.1667, 0.4883], ["N", 0.1667, 0.6667, 0.4746], ["N", 0.3333, 1.0, 0.4746], ["N", 0.1667, 0.1667, 0.4746], ["N", 0.3333, 0.5, 0.4746], ["N", 0.5, 0.8333, 0.4746], ["N", 0.5, 0.3333, 0.4746], ["N", 0.6667, 0.6667, 0.4746], ["N", 0.8333, 1.0, 0.4746], ["N", 0.6667, 0.1667, 0.4746], ["N", 0.8333, 0.5, 0.4746], ["N", 0.0, 0.8333, 0.4746], ["N", 1.0, 0.3333, 0.4746], ["Ga", 0.1667, 0.6667, 0.4328], ["Ga", 0.3333, 1.0, 0.4328], ["Ga", 0.1667, 0.1667, 0.4328], ["Ga", 0.3333, 0.5, 0.4328], ["Ga", 0.5, 0.8333, 0.4328], ["Ga", 0.5, 0.3333, 0.4328], ["Ga", 0.6667, 0.6667, 0.4328], ["Ga", 0.8333, 1.0, 0.4328], ["Ga", 0.6667, 0.1667, 0.4328], ["Ga", 0.8333, 0.5, 0.4328], ["Ga", 0.0, 0.8333, 0.4328], ["Ga", 1.0, 0.3333, 0.4328], ["N", 0.0, 0.5, 0.4191], ["N", 0.1667, 0.8333, 0.4191], ["N", 0.0, 0.0, 0.4191], ["N", 0.1667, 0.3333, 0.4191], ["N", 0.3333, 0.6667, 0.4191], ["N", 0.3333, 0.1667, 0.4191], ["N", 0.5, 0.5, 0.4191], ["N", 0.6667, 0.8333, 0.4191], ["N", 0.5, 0.0, 0.4191], ["N", 0.6667, 0.3333, 0.4191], ["N", 0.8333, 0.6667, 0.4191], ["N", 0.8333, 0.1667, 0.4191], ["Ga", 0.0, 0.5, 0.3773], ["Ga", 0.1667, 0.8333, 0.3773], ["Ga", 0.0, 0.0, 0.3773], ["Ga", 0.1667, 0.3333, 0.3773], ["Ga", 0.3333, 0.6667, 0.3773], ["Ga", 0.3333, 0.1667, 0.3773], ["Ga", 0.5, 0.5, 0.3773], ["Ga", 0.6667, 0.8333, 0.3773], ["Ga", 0.5, 0.0, 0.3773], ["Ga", 0.6667, 0.3333, 0.3773], ["Ga", 0.8333, 0.6667, 0.3773], ["Ga", 0.8333, 0.1667, 0.3773], ["N", 0.1667, 0.6667, 0.3637], ["N", 0.3333, 1.0, 0.3637], ["N", 0.1667, 0.1667, 0.3637], ["N", 0.3333, 0.5, 0.3637], ["N", 0.5, 0.8333, 0.3637], ["N", 0.5, 0.3333, 0.3637], ["N", 0.6667, 0.6667, 0.3637], ["N", 0.8333, 1.0, 0.3637], ["N", 0.6667, 0.1667, 0.3637], ["N", 0.8333, 0.5, 0.3637], ["N", 0.0, 0.8333, 0.3637], ["N", 1.0, 0.3333, 0.3637], ["H", 0.3333, 1.0, 0.3419], ["H", 0.1667, 0.1667, 0.3419], ["H", 0.3333, 0.5, 0.3419], ["H", 0.5, 0.8333, 0.3419], ["H", 0.6667, 0.6667, 0.3419], ["H", 0.6667, 0.1667, 0.3419], ["H", 0.8333, 0.5, 0.3419], ["H", 0.0, 0.8333, 0.3419], ["H", 1.0, 0.3333, 0.3419], ["Ga", 0.0008, 0.5026, 0.9997], ["Ga", 0.1659, 0.8409, 0.0007], ["Ga", 0.0024, 0.0035, 0.9992], ["Ga", 0.1671, 0.3352, 0.9989], ["Ga", 0.336, 0.6697, 0.0078], ["Ga", 0.3331, 0.1715, 0.9987], ["Ga", 0.5045, 0.5048, 0.0005], ["Ga", 0.6706, 0.8344, 0.9996], ["Ga", 0.5006, 0.0073, 1.0], ["Ga", 0.6681, 0.338, 0.0], ["Ga", 0.8348, 0.6702, 0.9986], ["Ga", 0.8321, 0.1669, 0.0016], ["N", 0.1682, 0.6715, 0.0131], ["N", 0.3337, 0.0043, 0.0138], ["N", 0.1673, 0.17, 0.0136], ["N", 0.3348, 0.5018, 0.0138], ["N", 0.5033, 0.8391, 0.0128], ["N", 0.5008, 0.3359, 0.0136], ["N", 0.6685, 0.6697, 0.0142], ["N", 0.8347, 0.0014, 0.0138], ["N", 0.6671, 0.1706, 0.014], ["N", 0.8357, 0.5025, 0.0136], ["N", 1.0, 0.8369, 0.014], ["N", 0.0004, 0.3364, 0.0135], ["Ga", 0.1647, 0.6671, 0.0562], ["Ga", 0.3334, 0.0012, 0.0554], ["Ga", 0.1667, 0.1665, 0.0551], ["Ga", 0.3334, 0.4977, 0.0563], ["Ga", 0.503, 0.8364, 0.0561], ["Ga", 0.5, 0.333, 0.0553], ["Ga", 0.6675, 0.667, 0.0555], ["Ga", 0.8343, 0.0001, 0.0555], ["Ga", 0.6671, 0.1679, 0.0557], ["Ga", 0.8332, 0.5004, 0.0552], ["Ga", 0.9992, 0.8338, 0.0554], ["Ga", 0.0003, 0.3337, 0.0553], ["N", 0.0, 0.5, 0.0691], ["N", 0.1667, 0.8333, 0.0691], ["N", 0.0, 0.0, 0.0691], ["N", 0.1667, 0.3333, 0.0691], ["N", 0.3333, 0.6667, 0.0691], ["N", 0.3333, 0.1667, 0.0691], ["N", 0.5, 0.5, 0.0691], ["N", 0.6667, 0.8333, 0.0691], ["N", 0.5, 0.0, 0.0691], ["N", 0.6667, 0.3333, 0.0691], ["N", 0.8333, 0.6667, 0.0691], ["N", 0.8333, 0.1667, 0.0691], ["Ga", 0.0, 0.5, 0.1109], ["Ga", 0.1667, 0.8333, 0.1109], ["Ga", 0.0, 0.0, 0.1109], ["Ga", 0.1667, 0.3333, 0.1109], ["Ga", 0.3333, 0.6667, 0.1109], ["Ga", 0.3333, 0.1667, 0.1109], ["Ga", 0.5, 0.5, 0.1109], ["Ga", 0.6667, 0.8333, 0.1109], ["Ga", 0.5, 0.0, 0.1109], ["Ga", 0.6667, 0.3333, 0.1109], ["Ga", 0.8333, 0.6667, 0.1109], ["Ga", 0.8333, 0.1667, 0.1109], ["N", 0.1667, 0.6667, 0.1246], ["N", 0.3333, 1.0, 0.1246], ["N", 0.1667, 0.1667, 0.1246], ["N", 0.3333, 0.5, 0.1246], ["N", 0.5, 0.8333, 0.1246], ["N", 0.5, 0.3333, 0.1246], ["N", 0.6667, 0.6667, 0.1246], ["N", 0.8333, 1.0, 0.1246], ["N", 0.6667, 0.1667, 0.1246], ["N", 0.8333, 0.5, 0.1246], ["N", 0.0, 0.8333, 0.1246], ["N", 1.0, 0.3333, 0.1246], ["Ga", 0.1667, 0.6667, 0.1664], ["Ga", 0.3333, 1.0, 0.1664], ["Ga", 0.1667, 0.1667, 0.1664], ["Ga", 0.3333, 0.5, 0.1664], ["Ga", 0.5, 0.8333, 0.1664], ["Ga", 0.5, 0.3333, 0.1664], ["Ga", 0.6667, 0.6667, 0.1664], ["Ga", 0.8333, 1.0, 0.1664], ["Ga", 0.6667, 0.1667, 0.1664], ["Ga", 0.8333, 0.5, 0.1664], ["Ga", 0.0, 0.8333, 0.1664], ["Ga", 1.0, 0.3333, 0.1664], ["N", 0.0, 0.5, 0.1801], ["N", 0.1667, 0.8333, 0.1801], ["N", 0.0, 0.0, 0.1801], ["N", 0.1667, 0.3333, 0.1801], ["N", 0.3333, 0.6667, 0.1801], ["N", 0.3333, 0.1667, 0.1801], ["N", 0.5, 0.5, 0.1801], ["N", 0.6667, 0.8333, 0.1801], ["N", 0.5, 0.0, 0.1801], ["N", 0.6667, 0.3333, 0.1801], ["N", 0.8333, 0.6667, 0.1801], ["N", 0.8333, 0.1667, 0.1801], ["Ga", 0.0, 0.5, 0.2219], ["Ga", 0.1667, 0.8333, 0.2219], ["Ga", 0.0, 0.0, 0.2219], ["Ga", 0.1667, 0.3333, 0.2219], ["Ga", 0.3333, 0.6667, 0.2219], ["Ga", 0.3333, 0.1667, 0.2219], ["Ga", 0.5, 0.5, 0.2219], ["Ga", 0.6667, 0.8333, 0.2219], ["Ga", 0.5, 0.0, 0.2219], ["Ga", 0.6667, 0.3333, 0.2219], ["Ga", 0.8333, 0.6667, 0.2219], ["Ga", 0.8333, 0.1667, 0.2219], ["N", 0.1667, 0.6667, 0.2355], ["N", 0.3333, 1.0, 0.2355], ["N", 0.1667, 0.1667, 0.2355], ["N", 0.3333, 0.5, 0.2355], ["N", 0.5, 0.8333, 0.2355], ["N", 0.5, 0.3333, 0.2355], ["N", 0.6667, 0.6667, 0.2355], ["N", 0.8333, 1.0, 0.2355], ["N", 0.6667, 0.1667, 0.2355], ["N", 0.8333, 0.5, 0.2355], ["N", 0.0, 0.8333, 0.2355], ["N", 1.0, 0.3333, 0.2355], ["H", 0.3333, 1.0, 0.2573], ["H", 0.1667, 0.1667, 0.2573], ["H", 0.3333, 0.5, 0.2573], ["H", 0.5, 0.8333, 0.2573], ["H", 0.6667, 0.6667, 0.2573], ["H", 0.6667, 0.1667, 0.2573], ["H", 0.8333, 0.5, 0.2573], ["H", 0.0, 0.8333, 0.2573], ["H", 1.0, 0.3333, 0.2573], ["Zr", 0.9957, 0.6525, 0.6648], ["O", 0.004, 0.333, 0.6874], ["Zr", 0.1404, 0.8096, 0.8768], ["O", 0.683, 0.3242, 0.6378], ["Zr", 0.3647, 0.8237, 0.6631], ["O", 0.6307, 0.2577, 0.7403], ["O", 0.468, 0.6217, 0.8485], ["O", 0.1819, 0.4622, 0.8594], ["N", 0.8395, 0.6648, 0.9594], ["O", 0.5001, 0.1803, 0.9132], ["Zr", 0.6643, 0.1671, 0.9336], ["O", 0.6925, 0.8378, 0.6393], ["Mg", 0.8862, 0.2079, 0.8869], ["O", 0.3504, 0.3353, 0.9063], ["O", 0.685, 0.1668, 0.6855], ["Mg", 0.1644, 0.1931, 0.9376], ["Zr", 0.0307, 0.2102, 0.7741], ["Mg", 0.1529, 0.2701, 0.8394], ["N", 0.986, 0.0142, 0.758], ["Mg", 0.6531, 0.6701, 0.9371], ["N", 0.0085, 0.9961, 0.6411], ["O", 0.4911, 0.6709, 0.9073], ["O", 0.0653, 0.3327, 0.8095], ["O", 0.6364, 0.9591, 0.8443], ["O", 0.9105, 0.2832, 0.746], ["Mg", 0.9952, 0.9871, 0.8798], ["O", 0.8505, 0.1718, 0.6387], ["Mg", 0.1532, 0.6865, 0.9391], ["O", 0.5114, 0.4102, 0.7983], ["Zr", 0.6949, 0.3376, 0.8349], ["O", 0.3212, 0.6591, 0.6373], ["N", 0.8515, 0.429, 0.7995], ["Mg", 0.3672, 0.1923, 0.8807], ["Mg", 0.207, 0.7824, 0.802], ["O", 0.5041, 0.0343, 0.961], ["O", 0.2903, 0.989, 0.8092], ["Mg", 0.4536, 0.8027, 0.7662], ["N", 0.6815, 0.0205, 0.9094], ["O", 0.0173, 0.5123, 0.9595], ["N", 0.7272, 0.5317, 0.847], ["Mg", 0.9535, 0.586, 0.7656], ["O", 0.1059, 0.6579, 0.8357], ["O", 0.5133, 0.8217, 0.6879], ["N", 0.3519, 0.1777, 0.6412], ["Mg", 0.5288, 0.4942, 0.8373], ["N", 0.9749, 0.8183, 0.8557], ["N", 0.007, 0.6734, 0.9078], ["Zr", 0.4336, 0.0879, 0.7279], ["N", 0.4022, 0.7942, 0.8069], ["O", 0.0128, 0.8242, 0.6858], ["N", 0.3412, 0.5037, 0.6902], ["Mg", 0.8154, 0.6642, 0.8841], ["O", 0.1588, 0.3387, 0.9605], ["Mg", 0.0979, 0.4324, 0.7257], ["O", 0.9732, 0.1254, 0.8572], ["O", 0.1639, 0.8486, 0.9607], ["Zr", 0.1837, 0.0014, 0.6643], ["O", 0.007, 0.5, 0.6394], ["Zr", 0.4908, 0.3535, 0.9362], ["Zr", 0.8254, 0.9913, 0.9349], ["Mg", 0.3086, 0.6597, 0.8428], ["O", 0.3348, 0.8232, 0.9237], ["O", 0.5198, 0.4825, 0.7325], ["Zr", 0.5203, 0.6555, 0.7068], ["O", 0.9936, 0.1691, 0.9161], ["Zr", 0.3239, 0.0107, 0.9357], ["Zr", 0.3734, 0.2027, 0.8119], ["Mg", 0.1299, 0.9795, 0.7804], ["O", 0.3457, 0.3056, 0.8471], ["O", 0.8198, 0.1568, 0.9617], ["N", 0.7923, 0.081, 0.7869], ["N", 0.1793, 0.1647, 0.6877], ["Mg", 0.6792, 0.9942, 0.6622], ["O", 0.8475, 0.8473, 0.9099], ["Mg", 0.8353, 0.1789, 0.7099], ["Zr", 0.3428, 0.3343, 0.6718], ["Zr", 0.0056, 0.1613, 0.6644], ["O", 0.2867, 0.096, 0.7498], ["O", 0.1757, 0.8284, 0.6393], ["O", 0.676, 0.5177, 0.9129], ["Zr", 0.4687, 0.9754, 0.8318], ["O", 0.0317, 0.7665, 0.7874], ["Zr", 0.7833, 0.9031, 0.7699], ["Mg", 0.2185, 0.7637, 0.7222], ["O", 0.1796, 0.1664, 0.802], ["Mg", 0.8219, 0.1042, 0.8317], ["O", 0.8602, 0.6811, 0.639], ["O", 0.6695, 0.3431, 0.9592], ["Mg", 0.1815, 0.5004, 0.6625], ["N", 0.3314, 0.178, 0.9582], ["O", 0.8464, 0.4921, 0.6888], ["O", 0.5053, 0.3034, 0.6917], ["Mg", 0.8448, 0.3336, 0.6608], ["O", 0.6866, 0.6412, 0.6907], ["N", 0.7374, 0.7479, 0.8013], ["Zr", 0.8821, 0.697, 0.822], ["O", 0.7735, 0.5638, 0.7505], ["O", 0.5801, 0.1769, 0.8018], ["Mg", 0.993, 0.3255, 0.9438], ["Mg", 0.9928, 0.8367, 0.9385], ["O", 0.1152, 0.6028, 0.7459], ["O", 0.5117, 0.5101, 0.9612], ["Mg", 0.3625, 0.4984, 0.8838], ["Zr", 0.845, 0.5201, 0.9347], ["O", 0.1649, 0.3138, 0.7442], ["Zr", 0.7492, 0.2498, 0.774], ["N", 0.8459, 0.0069, 0.6884], ["N", 0.3493, 0.9931, 0.6888], ["N", 0.5877, 0.7434, 0.7507], ["Zr", 0.4898, 0.8429, 0.8978], ["O", 0.8476, 0.3283, 0.9174], ["O", 0.6801, 0.836, 0.9604], ["N", 0.5095, 0.9907, 0.639], ["O", 0.1888, 0.3388, 0.6406], ["N", 0.3542, 0.8466, 0.8655], ["Mg", 0.5866, 0.7823, 0.8247], ["Zr", 0.5254, 0.1653, 0.6603], ["Zr", 0.6782, 0.4615, 0.712], ["Zr", 0.0118, 0.4435, 0.834], ["O", 0.4845, 0.1793, 0.8488], ["O", 0.3889, 0.9026, 0.7433], ["N", 0.1942, 0.9995, 0.9003], ["Zr", 0.6109, 0.5718, 0.769], ["Mg", 0.1568, 0.1419, 0.7296], ["O", 0.1756, 0.6699, 0.6851], ["Zr", 0.8352, 0.8348, 0.6667], ["O", 0.0024, 0.0061, 0.9591], ["N", 0.8335, 0.2921, 0.8528]]}, "structure_after_r2scan": {"lattice_angstrom": [[9.567, 5.524, 0.0], [-9.567, 5.524, 0.0], [0.0, 0.0, 46.824]], "sites_fractional": [["Ga", 0.002, 0.5001, 0.5991], ["Ga", 0.1686, 0.8347, 0.5986], ["Ga", 0.9998, 0.0002, 0.6011], ["Ga", 0.1683, 0.3312, 0.6009], ["Ga", 0.3337, 0.6688, 0.5991], ["Ga", 0.3327, 0.1665, 0.6013], ["Ga", 0.502, 0.5002, 0.5916], ["Ga", 0.6677, 0.8357, 0.5995], ["Ga", 0.5006, 0.9997, 0.5995], ["Ga", 0.6714, 0.3333, 0.5989], ["Ga", 0.8368, 0.6682, 0.5988], ["Ga", 0.8352, 0.1673, 0.5992], ["N", 0.1667, 0.6671, 0.585], ["N", 0.3343, 0.002, 0.5854], ["N", 0.1677, 0.1672, 0.586], ["N", 0.3334, 0.4996, 0.5859], ["N", 0.5009, 0.8321, 0.5852], ["N", 0.502, 0.3325, 0.5855], ["N", 0.6693, 0.6685, 0.5855], ["N", 0.8347, 0.0004, 0.5854], ["N", 0.6688, 0.1662, 0.5849], ["N", 0.8356, 0.5012, 0.5853], ["N", 0.0018, 0.8353, 0.5854], ["N", 0.0045, 0.3347, 0.586], ["Ga", 0.1662, 0.667, 0.5438], ["Ga", 0.3335, 0.0003, 0.5442], ["Ga", 0.1665, 0.1663, 0.5446], ["Ga", 0.3308, 0.4997, 0.5434], ["Ga", 0.5003, 0.8337, 0.544], ["Ga", 0.4999, 0.3305, 0.5433], ["Ga", 0.6691, 0.6693, 0.5431], ["Ga", 0.8343, 0.0007, 0.5442], ["Ga", 0.667, 0.1659, 0.5439], ["Ga", 0.8339, 0.5002, 0.5439], ["Ga", 0.001, 0.8347, 0.5441], ["Ga", 0.0004, 0.3333, 0.5443], ["N", 0.0, 0.5, 0.5301], ["N", 0.1667, 0.8333, 0.5301], ["N", 0.0, 0.0, 0.5301], ["N", 0.1667, 0.3333, 0.5301], ["N", 0.3333, 0.6667, 0.5301], ["N", 0.3333, 0.1667, 0.5301], ["N", 0.5, 0.5, 0.5301], ["N", 0.6667, 0.8333, 0.5301], ["N", 0.5, 0.0, 0.5301], ["N", 0.6667, 0.3333, 0.5301], ["N", 0.8333, 0.6667, 0.5301], ["N", 0.8333, 0.1667, 0.5301], ["Ga", 0.0, 0.5, 0.4883], ["Ga", 0.1667, 0.8333, 0.4883], ["Ga", 0.0, 0.0, 0.4883], ["Ga", 0.1667, 0.3333, 0.4883], ["Ga", 0.3333, 0.6667, 0.4883], ["Ga", 0.3333, 0.1667, 0.4883], ["Ga", 0.5, 0.5, 0.4883], ["Ga", 0.6667, 0.8333, 0.4883], ["Ga", 0.5, 0.0, 0.4883], ["Ga", 0.6667, 0.3333, 0.4883], ["Ga", 0.8333, 0.6667, 0.4883], ["Ga", 0.8333, 0.1667, 0.4883], ["N", 0.1667, 0.6667, 0.4746], ["N", 0.3333, 1.0, 0.4746], ["N", 0.1667, 0.1667, 0.4746], ["N", 0.3333, 0.5, 0.4746], ["N", 0.5, 0.8333, 0.4746], ["N", 0.5, 0.3333, 0.4746], ["N", 0.6667, 0.6667, 0.4746], ["N", 0.8333, 1.0, 0.4746], ["N", 0.6667, 0.1667, 0.4746], ["N", 0.8333, 0.5, 0.4746], ["N", 0.0, 0.8333, 0.4746], ["N", 1.0, 0.3333, 0.4746], ["Ga", 0.1667, 0.6667, 0.4328], ["Ga", 0.3333, 1.0, 0.4328], ["Ga", 0.1667, 0.1667, 0.4328], ["Ga", 0.3333, 0.5, 0.4328], ["Ga", 0.5, 0.8333, 0.4328], ["Ga", 0.5, 0.3333, 0.4328], ["Ga", 0.6667, 0.6667, 0.4328], ["Ga", 0.8333, 1.0, 0.4328], ["Ga", 0.6667, 0.1667, 0.4328], ["Ga", 0.8333, 0.5, 0.4328], ["Ga", 0.0, 0.8333, 0.4328], ["Ga", 1.0, 0.3333, 0.4328], ["N", 0.0, 0.5, 0.4191], ["N", 0.1667, 0.8333, 0.4191], ["N", 0.0, 0.0, 0.4191], ["N", 0.1667, 0.3333, 0.4191], ["N", 0.3333, 0.6667, 0.4191], ["N", 0.3333, 0.1667, 0.4191], ["N", 0.5, 0.5, 0.4191], ["N", 0.6667, 0.8333, 0.4191], ["N", 0.5, 0.0, 0.4191], ["N", 0.6667, 0.3333, 0.4191], ["N", 0.8333, 0.6667, 0.4191], ["N", 0.8333, 0.1667, 0.4191], ["Ga", 0.0, 0.5, 0.3773], ["Ga", 0.1667, 0.8333, 0.3773], ["Ga", 0.0, 0.0, 0.3773], ["Ga", 0.1667, 0.3333, 0.3773], ["Ga", 0.3333, 0.6667, 0.3773], ["Ga", 0.3333, 0.1667, 0.3773], ["Ga", 0.5, 0.5, 0.3773], ["Ga", 0.6667, 0.8333, 0.3773], ["Ga", 0.5, 0.0, 0.3773], ["Ga", 0.6667, 0.3333, 0.3773], ["Ga", 0.8333, 0.6667, 0.3773], ["Ga", 0.8333, 0.1667, 0.3773], ["N", 0.1667, 0.6667, 0.3637], ["N", 0.3333, 1.0, 0.3637], ["N", 0.1667, 0.1667, 0.3637], ["N", 0.3333, 0.5, 0.3637], ["N", 0.5, 0.8333, 0.3637], ["N", 0.5, 0.3333, 0.3637], ["N", 0.6667, 0.6667, 0.3637], ["N", 0.8333, 1.0, 0.3637], ["N", 0.6667, 0.1667, 0.3637], ["N", 0.8333, 0.5, 0.3637], ["N", 0.0, 0.8333, 0.3637], ["N", 1.0, 0.3333, 0.3637], ["H", 0.3333, 1.0, 0.3419], ["H", 0.1667, 0.1667, 0.3419], ["H", 0.3333, 0.5, 0.3419], ["H", 0.5, 0.8333, 0.3419], ["H", 0.6667, 0.6667, 0.3419], ["H", 0.6667, 0.1667, 0.3419], ["H", 0.8333, 0.5, 0.3419], ["H", 0.0, 0.8333, 0.3419], ["H", 1.0, 0.3333, 0.3419], ["Ga", 0.9989, 0.4997, 0.0002], ["Ga", 0.1637, 0.8379, 0.0005], ["Ga", 0.0, 0.0007, 0.999], ["Ga", 0.1654, 0.3326, 0.9992], ["Ga", 0.335, 0.668, 0.0072], ["Ga", 0.3307, 0.1675, 0.9982], ["Ga", 0.5023, 0.5015, 0.0003], ["Ga", 0.6694, 0.832, 0.9995], ["Ga", 0.4989, 0.0051, 0.9994], ["Ga", 0.6654, 0.3341, 0.9998], ["Ga", 0.8326, 0.6671, 0.9987], ["Ga", 0.8285, 0.1628, 0.0014], ["N", 0.1668, 0.6691, 0.0132], ["N", 0.332, 0.0011, 0.0137], ["N", 0.1655, 0.1672, 0.0136], ["N", 0.3333, 0.5, 0.0138], ["N", 0.5023, 0.8374, 0.0128], ["N", 0.4989, 0.333, 0.0135], ["N", 0.666, 0.6667, 0.0143], ["N", 0.8331, 0.9991, 0.0139], ["N", 0.6648, 0.1679, 0.0141], ["N", 0.8333, 0.4991, 0.0137], ["N", 0.9984, 0.8347, 0.0141], ["N", 0.9977, 0.3328, 0.0136], ["Ga", 0.1647, 0.6671, 0.056], ["Ga", 0.3332, 0.0009, 0.0551], ["Ga", 0.1665, 0.166, 0.0549], ["Ga", 0.3333, 0.4976, 0.056], ["Ga", 0.5029, 0.8364, 0.0557], ["Ga", 0.4997, 0.3326, 0.055], ["Ga", 0.6672, 0.6667, 0.0553], ["Ga", 0.8343, 0.9999, 0.0553], ["Ga", 0.6667, 0.1676, 0.0555], ["Ga", 0.8326, 0.4999, 0.0551], ["Ga", 0.999, 0.8337, 0.0552], ["Ga", 0.9997, 0.333, 0.0552], ["N", 0.0, 0.5, 0.0691], ["N", 0.1667, 0.8333, 0.0691], ["N", 0.0, 0.0, 0.0691], ["N", 0.1667, 0.3333, 0.0691], ["N", 0.3333, 0.6667, 0.0691], ["N", 0.3333, 0.1667, 0.0691], ["N", 0.5, 0.5, 0.0691], ["N", 0.6667, 0.8333, 0.0691], ["N", 0.5, 0.0, 0.0691], ["N", 0.6667, 0.3333, 0.0691], ["N", 0.8333, 0.6667, 0.0691], ["N", 0.8333, 0.1667, 0.0691], ["Ga", 0.0, 0.5, 0.1109], ["Ga", 0.1667, 0.8333, 0.1109], ["Ga", 0.0, 0.0, 0.1109], ["Ga", 0.1667, 0.3333, 0.1109], ["Ga", 0.3333, 0.6667, 0.1109], ["Ga", 0.3333, 0.1667, 0.1109], ["Ga", 0.5, 0.5, 0.1109], ["Ga", 0.6667, 0.8333, 0.1109], ["Ga", 0.5, 0.0, 0.1109], ["Ga", 0.6667, 0.3333, 0.1109], ["Ga", 0.8333, 0.6667, 0.1109], ["Ga", 0.8333, 0.1667, 0.1109], ["N", 0.1667, 0.6667, 0.1246], ["N", 0.3333, 1.0, 0.1246], ["N", 0.1667, 0.1667, 0.1246], ["N", 0.3333, 0.5, 0.1246], ["N", 0.5, 0.8333, 0.1246], ["N", 0.5, 0.3333, 0.1246], ["N", 0.6667, 0.6667, 0.1246], ["N", 0.8333, 1.0, 0.1246], ["N", 0.6667, 0.1667, 0.1246], ["N", 0.8333, 0.5, 0.1246], ["N", 0.0, 0.8333, 0.1246], ["N", 1.0, 0.3333, 0.1246], ["Ga", 0.1667, 0.6667, 0.1664], ["Ga", 0.3333, 1.0, 0.1664], ["Ga", 0.1667, 0.1667, 0.1664], ["Ga", 0.3333, 0.5, 0.1664], ["Ga", 0.5, 0.8333, 0.1664], ["Ga", 0.5, 0.3333, 0.1664], ["Ga", 0.6667, 0.6667, 0.1664], ["Ga", 0.8333, 1.0, 0.1664], ["Ga", 0.6667, 0.1667, 0.1664], ["Ga", 0.8333, 0.5, 0.1664], ["Ga", 0.0, 0.8333, 0.1664], ["Ga", 1.0, 0.3333, 0.1664], ["N", 0.0, 0.5, 0.1801], ["N", 0.1667, 0.8333, 0.1801], ["N", 0.0, 0.0, 0.1801], ["N", 0.1667, 0.3333, 0.1801], ["N", 0.3333, 0.6667, 0.1801], ["N", 0.3333, 0.1667, 0.1801], ["N", 0.5, 0.5, 0.1801], ["N", 0.6667, 0.8333, 0.1801], ["N", 0.5, 0.0, 0.1801], ["N", 0.6667, 0.3333, 0.1801], ["N", 0.8333, 0.6667, 0.1801], ["N", 0.8333, 0.1667, 0.1801], ["Ga", 0.0, 0.5, 0.2219], ["Ga", 0.1667, 0.8333, 0.2219], ["Ga", 0.0, 0.0, 0.2219], ["Ga", 0.1667, 0.3333, 0.2219], ["Ga", 0.3333, 0.6667, 0.2219], ["Ga", 0.3333, 0.1667, 0.2219], ["Ga", 0.5, 0.5, 0.2219], ["Ga", 0.6667, 0.8333, 0.2219], ["Ga", 0.5, 0.0, 0.2219], ["Ga", 0.6667, 0.3333, 0.2219], ["Ga", 0.8333, 0.6667, 0.2219], ["Ga", 0.8333, 0.1667, 0.2219], ["N", 0.1667, 0.6667, 0.2355], ["N", 0.3333, 1.0, 0.2355], ["N", 0.1667, 0.1667, 0.2355], ["N", 0.3333, 0.5, 0.2355], ["N", 0.5, 0.8333, 0.2355], ["N", 0.5, 0.3333, 0.2355], ["N", 0.6667, 0.6667, 0.2355], ["N", 0.8333, 1.0, 0.2355], ["N", 0.6667, 0.1667, 0.2355], ["N", 0.8333, 0.5, 0.2355], ["N", 0.0, 0.8333, 0.2355], ["N", 1.0, 0.3333, 0.2355], ["H", 0.3333, 1.0, 0.2573], ["H", 0.1667, 0.1667, 0.2573], ["H", 0.3333, 0.5, 0.2573], ["H", 0.5, 0.8333, 0.2573], ["H", 0.6667, 0.6667, 0.2573], ["H", 0.6667, 0.1667, 0.2573], ["H", 0.8333, 0.5, 0.2573], ["H", 0.0, 0.8333, 0.2573], ["H", 1.0, 0.3333, 0.2573], ["Zr", 0.986, 0.6555, 0.6628], ["O", 0.9984, 0.3362, 0.6869], ["Zr", 0.1223, 0.7913, 0.8773], ["O", 0.6747, 0.3219, 0.6376], ["Zr", 0.3542, 0.8255, 0.664], ["O", 0.5955, 0.1002, 0.7426], ["O", 0.4275, 0.5757, 0.8487], ["O", 0.1402, 0.4144, 0.8651], ["N", 0.8351, 0.6587, 0.9597], ["O", 0.4918, 0.1701, 0.9128], ["Zr", 0.6614, 0.1597, 0.932], ["O", 0.6803, 0.8392, 0.6385], ["Mg", 0.9486, 0.254, 0.885], ["O", 0.3394, 0.3182, 0.9067], ["O", 0.6775, 0.1701, 0.6842], ["Mg", 0.1581, 0.1837, 0.9385], ["Zr", 0.0127, 0.1707, 0.777], ["Mg", 0.1376, 0.2455, 0.84], ["N", 0.9553, 0.9717, 0.7599], ["Mg", 0.653, 0.663, 0.938], ["N", 0.9993, 0.0005, 0.6414], ["O", 0.4806, 0.6543, 0.9069], ["O", 0.069, 0.3199, 0.8088], ["O", 0.5954, 0.9079, 0.8508], ["O", 0.8772, 0.2218, 0.7486], ["Mg", 0.9807, 0.9613, 0.8792], ["O", 0.8438, 0.1726, 0.6385], ["Mg", 0.1484, 0.6784, 0.939], ["O", 0.4786, 0.3737, 0.7971], ["Zr", 0.6673, 0.2992, 0.8364], ["O", 0.3136, 0.6624, 0.6376], ["N", 0.8182, 0.3848, 0.8003], ["Mg", 0.3504, 0.1708, 0.881], ["Mg", 0.1781, 0.7428, 0.8016], ["O", 0.5006, 0.0309, 0.9608], ["O", 0.2591, 0.9466, 0.8111], ["Mg", 0.4209, 0.7646, 0.7676], ["N", 0.664, 0.0007, 0.9112], ["O", 0.0131, 0.5057, 0.9602], ["N", 0.7005, 0.494, 0.8477], ["Mg", 0.9076, 0.5337, 0.7669], ["O", 0.0818, 0.615, 0.8346], ["O", 0.5025, 0.8309, 0.6902], ["N", 0.339, 0.1759, 0.6416], ["Mg", 0.5013, 0.4591, 0.8366], ["N", 0.9511, 0.7874, 0.8551], ["N", 0.9968, 0.6592, 0.9086], ["Zr", 0.3907, 0.0144, 0.731], ["N", 0.3754, 0.7577, 0.8083], ["O", 0.9987, 0.8233, 0.685], ["N", 0.3296, 0.5073, 0.6901], ["Mg", 0.797, 0.6384, 0.8839], ["O", 0.156, 0.3339, 0.9609], ["Mg", 0.0536, 0.3713, 0.7279], ["O", 0.9627, 0.1038, 0.8587], ["O", 0.1595, 0.8408, 0.9607], ["Zr", 0.1733, 0.004, 0.6641], ["O", 0.9976, 0.4997, 0.6388], ["Zr", 0.4835, 0.3433, 0.9361], ["Zr", 0.8191, 0.9856, 0.9339], ["Mg", 0.268, 0.6167, 0.8447], ["O", 0.3316, 0.8138, 0.9242], ["O", 0.5014, 0.4776, 0.7301], ["Zr", 0.503, 0.66, 0.7073], ["O", 0.9908, 0.1673, 0.9175], ["Zr", 0.3203, 0.9988, 0.9352], ["Zr", 0.3484, 0.1644, 0.8119], ["Mg", 0.099, 0.937, 0.7819], ["O", 0.3255, 0.2709, 0.8466], ["O", 0.8127, 0.1497, 0.9617], ["N", 0.7737, 0.0407, 0.7953], ["N", 0.167, 0.1615, 0.689], ["Mg", 0.6718, 0.9997, 0.6596], ["O", 0.8392, 0.837, 0.9101], ["Mg", 0.757, 0.1165, 0.715], ["Zr", 0.328, 0.3343, 0.6727], ["Zr", 0.9916, 0.1646, 0.667], ["O", 0.2606, 0.0559, 0.7522], ["O", 0.1658, 0.83, 0.6389], ["O", 0.6692, 0.5059, 0.9137], ["Zr", 0.4343, 0.9349, 0.8332], ["O", 0.9988, 0.7214, 0.7876], ["Zr", 0.7564, 0.8669, 0.7738], ["Mg", 0.1573, 0.6821, 0.7238], ["O", 0.1524, 0.1256, 0.8033], ["Mg", 0.7857, 0.0598, 0.8408], ["O", 0.8455, 0.6794, 0.638], ["O", 0.664, 0.334, 0.9594], ["Mg", 0.17, 0.5014, 0.6629], ["N", 0.3257, 0.1673, 0.9581], ["O", 0.8405, 0.4989, 0.6879], ["O", 0.5099, 0.3288, 0.6871], ["Mg", 0.837, 0.3334, 0.6622], ["O", 0.6753, 0.6575, 0.6902], ["N", 0.7005, 0.7009, 0.803], ["Zr", 0.8519, 0.6592, 0.8224], ["O", 0.7384, 0.524, 0.7496], ["O", 0.5456, 0.1392, 0.8023], ["Mg", 0.9865, 0.3167, 0.9451], ["Mg", 0.9877, 0.8304, 0.9384], ["O", 0.0565, 0.5295, 0.7472], ["O", 0.5066, 0.5008, 0.9612], ["Mg", 0.3414, 0.476, 0.8859], ["Zr", 0.839, 0.5106, 0.9356], ["O", 0.1401, 0.2715, 0.7462], ["Zr", 0.7198, 0.1809, 0.778], ["N", 0.8279, 0.0032, 0.6883], ["N", 0.3421, 0.9951, 0.6888], ["N", 0.5658, 0.7244, 0.7522], ["Zr", 0.4817, 0.8254, 0.8963], ["O", 0.8479, 0.3246, 0.9176], ["O", 0.6807, 0.8301, 0.9607], ["N", 0.497, 0.9909, 0.6392], ["O", 0.1805, 0.339, 0.641], ["N", 0.3206, 0.8094, 0.8663], ["Mg", 0.5484, 0.7405, 0.8264], ["Zr", 0.5177, 0.1688, 0.6613], ["Zr", 0.6716, 0.4882, 0.7067], ["Zr", 0.9761, 0.4054, 0.8293], ["O", 0.459, 0.1404, 0.8498], ["O", 0.313, 0.8201, 0.7447], ["N", 0.1799, 0.9802, 0.9004], ["Zr", 0.5772, 0.5353, 0.7685], ["Mg", 0.1313, 0.102, 0.7304], ["O", 0.1605, 0.6679, 0.6838], ["Zr", 0.8268, 0.841, 0.6656], ["O", 0.9977, 0.9998, 0.9593], ["N", 0.8122, 0.2599, 0.8532]]}, "definitions": "The barrier for holes is the channel's valence edge less the insulator's, and that for electrons is the insulator's conduction edge less the channel's. By our own rule, the glass's valence edge passes over one filled level for every 20 anions, which in oxides usually puts it 0.2 to 0.7 eV under the highest, and with nitrogen can put it further. Its conduction edge passes over up to as many empty levels that are spread over fewer than ten atoms.", "run_times": ["r²SCAN and HSE06 on the channel's crystal (4 atoms): 11 s on 16 vCPUs (Intel Xeon).", "melt, quench and vibrations of the glass with PET-MAD, 6 runs (115 atoms): 2,137 to 2,238 s each on 4 vCPUs (AMD EPYC).", "r²SCAN relaxation of the glass in the DFT code, 6 runs (115 atoms): 210 to 1,038 s each on 16 vCPUs (AMD EPYC, Intel Xeon).", "levels of the glass in the DFT code, once with HSE06 and twice with dielectric-dependent PBE0, 6 runs (115 atoms): 276 to 487 s each on 16 vCPUs (AMD EPYC, Intel Xeon).", "melt and quench of the insulator on the channel with PET-MAD, 10 runs (296 atoms): 733 to 1,721 s each on 16 vCPUs (AMD EPYC, Intel Xeon).", "r²SCAN relaxation of the stack in the DFT code, 10 runs (386 atoms): 341 to 924 s each on 16 vCPUs (AMD EPYC, Intel Xeon)."]}